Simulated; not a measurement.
{"series": "The ions of hydrazines, in the gas", "what_changes": "the alkyl groups", "about": "These values are gathered from the members' own records, and the series may have further members that aren't given here. A pair of members is compared in the methods that have both. The methods disagree on it if two put it in opposite orders, each by more than any stated margin, and it's otherwise too close to tell if one is within that margin. Signs are counted likewise. A percentage is null where the mean size is within the margin. Agreement between methods doesn't show that they're right.", "quantities": [{"quantity": "the vertical ionisation energy, in eV", "methods_and_checks": ["Single points in PySCF, in a triple-zeta basis with diffuse functions (quadruple zeta for CCSD(T)), on ωB97X-D3(BJ) structures, with a shared spin–orbit shift and, unless the value is vertical, zero-point energy. A member may never have been made. The check that follows covers only the members that are marked as within it. On 58 measured vertical ionisation energies of main-group molecules (all closed-shell, and mostly halides, hydrides and organics), ωB97M-V is off by a mean of 0.14 eV (1.3%), which passes the limit of 3% that was set beforehand, as do its trends."], "members": [{"member": "N2H4 (hydrazine)", "note": "It's within the check.", "ωB97M-V": 10.07, "PBE0-D3(BJ)": 9.96, "r²SCAN-D4": 9.84, "B2GP-PLYP-D3(BJ)": 10.08, "CCSD(T)": 10.18}, {"member": "MeNHNH2 (methylhydrazine)", "note": "It's within the check.", "ωB97M-V": 9.38, "PBE0-D3(BJ)": 9.24, "r²SCAN-D4": 9.13, "B2GP-PLYP-D3(BJ)": 9.38, "CCSD(T)": 9.46}, {"member": "Me2NNH2 (1,1-dimethylhydrazine)", "note": "It's within the check.", "ωB97M-V": 8.8, "PBE0-D3(BJ)": 8.64, "r²SCAN-D4": 8.54, "B2GP-PLYP-D3(BJ)": 8.79, "CCSD(T)": 8.88}, {"member": "tBuNHNH2 (tert-butylhydrazine)", "note": "It's within the check.", "ωB97M-V": 8.93, "PBE0-D3(BJ)": 8.75, "r²SCAN-D4": 8.64, "B2GP-PLYP-D3(BJ)": 8.92, "CCSD(T)": 9.01}], "agreement": {"margin": 0.05, "all methods": {"on_each_member's_sign": {"agree": 4, "disagree": 0}, "on_each_pair's_order": {"agree": 6, "disagree": 0}}, "PBE0-D3(BJ) against ωB97M-V": {"on_each_member's_sign": {"agree": 4, "disagree": 0}, "on_each_pair's_order": {"agree": 6, "disagree": 0}, "mean_difference": -0.147, "mean_absolute_difference_as_percent_of_the_mean_size": 1.6, "mean_absolute_difference_in_changes_between_members_as_percent_of_their_mean_size": 5.4}, "r²SCAN-D4 against ωB97M-V": {"on_each_member's_sign": {"agree": 4, "disagree": 0}, "on_each_pair's_order": {"agree": 6, "disagree": 0}, "mean_difference": -0.258, "mean_absolute_difference_as_percent_of_the_mean_size": 2.8, "mean_absolute_difference_in_changes_between_members_as_percent_of_their_mean_size": 4.5}, "B2GP-PLYP-D3(BJ) against ωB97M-V": {"on_each_member's_sign": {"agree": 4, "disagree": 0}, "on_each_pair's_order": {"agree": 6, "disagree": 0}, "mean_difference": -0.0025, "mean_absolute_difference_as_percent_of_the_mean_size": 0.1, "mean_absolute_difference_in_changes_between_members_as_percent_of_their_mean_size": 1.6}, "CCSD(T) against ωB97M-V": {"on_each_member's_sign": {"agree": 4, "disagree": 0}, "on_each_pair's_order": {"agree": 6, "disagree": 0}, "mean_difference": 0.0875, "mean_absolute_difference_as_percent_of_the_mean_size": 0.9, "mean_absolute_difference_in_changes_between_members_as_percent_of_their_mean_size": 2.1}}}, {"quantity": "the adiabatic ionisation energy, in eV", "methods_and_checks": ["Single points in PySCF, in a triple-zeta basis with diffuse functions (quadruple zeta for CCSD(T)), on ωB97X-D3(BJ) structures, with a shared spin–orbit shift and, unless the value is vertical, zero-point energy. A member may never have been made. Each ion has the lowest form that any start reached. Other isomers weren't searched for, and may lie lower. The check that follows covers only the members that are marked as within it. On 34 measured adiabatic ionisation energies of main-group molecules (mostly small hydrides, halides and alkyls, and none of Ga, In, Sn or Zn), ωB97M-V is off by a mean of 0.16 eV (1.6%), which passes the limit of 3% that was set beforehand, as do its trends."], "members": [{"member": "N2H4 (hydrazine)", "note": "It's within the check.", "ωB97M-V": 7.85, "PBE0-D3(BJ)": 7.72, "r²SCAN-D4": 7.67, "B2GP-PLYP-D3(BJ)": 7.83, "CCSD(T)": 7.99}, {"member": "MeNHNH2 (methylhydrazine)", "note": "It's within the check.", "ωB97M-V": 7.48, "PBE0-D3(BJ)": 7.34, "r²SCAN-D4": 7.29, "B2GP-PLYP-D3(BJ)": 7.45, "CCSD(T)": 7.61}, {"member": "Me2NNH2 (1,1-dimethylhydrazine)", "note": "It's within the check.", "ωB97M-V": 7.17, "PBE0-D3(BJ)": 7.02, "r²SCAN-D4": 6.97, "B2GP-PLYP-D3(BJ)": 7.14, "CCSD(T)": 7.31}, {"member": "tBuNHNH2 (tert-butylhydrazine)", "note": "It's within the check.", "ωB97M-V": 7.2, "PBE0-D3(BJ)": 7.02, "r²SCAN-D4": 6.98, "B2GP-PLYP-D3(BJ)": 7.15, "CCSD(T)": 7.33}], "agreement": {"margin": 0.05, "all methods": {"on_each_member's_sign": {"agree": 4, "disagree": 0}, "on_each_pair's_order": {"agree": 5, "disagree": 0, "too_close_to_tell": 1}}, "PBE0-D3(BJ) against ωB97M-V": {"on_each_member's_sign": {"agree": 4, "disagree": 0}, "on_each_pair's_order": {"agree": 5, "disagree": 0, "too_close_to_tell": 1}, "mean_difference": -0.15, "mean_absolute_difference_as_percent_of_the_mean_size": 2.0, "mean_absolute_difference_in_changes_between_members_as_percent_of_their_mean_size": 6.9}, "r²SCAN-D4 against ωB97M-V": {"on_each_member's_sign": {"agree": 4, "disagree": 0}, "on_each_pair's_order": {"agree": 5, "disagree": 0, "too_close_to_tell": 1}, "mean_difference": -0.198, "mean_absolute_difference_as_percent_of_the_mean_size": 2.7, "mean_absolute_difference_in_changes_between_members_as_percent_of_their_mean_size": 5.6}, "B2GP-PLYP-D3(BJ) against ωB97M-V": {"on_each_member's_sign": {"agree": 4, "disagree": 0}, "on_each_pair's_order": {"agree": 5, "disagree": 0, "too_close_to_tell": 1}, "mean_difference": -0.0325, "mean_absolute_difference_as_percent_of_the_mean_size": 0.4, "mean_absolute_difference_in_changes_between_members_as_percent_of_their_mean_size": 3.9}, "CCSD(T) against ωB97M-V": {"on_each_member's_sign": {"agree": 4, "disagree": 0}, "on_each_pair's_order": {"agree": 5, "disagree": 0, "too_close_to_tell": 1}, "mean_difference": 0.135, "mean_absolute_difference_as_percent_of_the_mean_size": 1.8, "mean_absolute_difference_in_changes_between_members_as_percent_of_their_mean_size": 1.7}}}, {"quantity": "the peak of the total cross section for ionisation by electrons, in Å²", "methods_and_checks": ["The binary-encounter-Bethe (BEB) model, on PySCF's Hartree–Fock orbitals with its threshold moved to DFT's ionisation energy, or on G₀W₀'s levels from ωB97X-D3(BJ). Both have core potentials beyond Ne. On 13 measured peak cross sections of main-group molecules (etchants, CO2 and halides of Si, Ga, Ge and Sn), BEB on Hartree–Fock's levels is off by a mean of 1.54 Å² (20.6%), and it misses the limits that were set beforehand (20% in values, 50% in their differences, and 85% of those with the right sign). On those 13, BEB on G₀W₀'s levels is off by 22.7%, and misses the limits too. On 7 more (alcohols, oxides of nitrogen and C2H2), which are too few to judge, the two are off by 12.5% and 20.6%, or 16.1% and 19.5% with a rough value for SiMe4."], "members": [{"member": "N2H4 (hydrazine)", "BEB on Hartree–Fock's levels": 5.32, "BEB on G₀W₀'s levels": 5.7}, {"member": "MeNHNH2 (methylhydrazine)", "BEB on Hartree–Fock's levels": 7.77, "BEB on G₀W₀'s levels": 8.44}, {"member": "Me2NNH2 (1,1-dimethylhydrazine)", "BEB on Hartree–Fock's levels": 10.3, "BEB on G₀W₀'s levels": 11.3}, {"member": "tBuNHNH2 (tert-butylhydrazine)", "BEB on Hartree–Fock's levels": 15.5, "BEB on G₀W₀'s levels": 17.3}], "agreement": {"BEB on G₀W₀'s levels against BEB on Hartree–Fock's levels": {"on_each_member's_sign": {"agree": 4, "disagree": 0}, "on_each_pair's_order": {"agree": 6, "disagree": 0}, "mean_difference": 0.963, "mean_absolute_difference_as_percent_of_the_mean_size": 9.9, "mean_absolute_difference_in_changes_between_members_as_percent_of_their_mean_size": 13.9}}}, {"quantity": "the mean static electronic polarisability, in Å³", "methods_and_checks": ["ωB97M-V without its VV10 term, in PySCF, with all electrons in x2c-TZVPPall and diffuse functions. The polarisability is the electronic part alone, from the dipole in small static fields. The check that follows covers only the members that are marked as within it. On 16 measured polarisabilities (of hydrides, halides, three metallocenes and OsO4), ωB97M-V is off by a mean of 0.31 Å³ (3.6%), which passes the limit of 6% that was set beforehand, as do its trends."], "members": [{"member": "N2H4 (hydrazine)", "note": "It's within the check.", "ωB97M-V": 3.37}, {"member": "MeNHNH2 (methylhydrazine)", "note": "It's within the check.", "ωB97M-V": 5.26}, {"member": "Me2NNH2 (1,1-dimethylhydrazine)", "note": "It's within the check.", "ωB97M-V": 7.16}, {"member": "tBuNHNH2 (tert-butylhydrazine)", "note": "It's within the check.", "ωB97M-V": 10.6}]}]}